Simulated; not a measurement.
{"formula": "Ba2AlGe2", "space_group": "Ibam", "property": "Bader charges", "method": {"name": "r²SCAN, with Bader's analysis of the density", "program": "our DFT code", "known_error": "In our tests on over 100 crystals, our DFT code's and VASP's mean charges of an element differed by 0.01 e in the median, and by about 0.3 e at most, in perchlorates, where our DFT code's match a calculation with all the electrons."}, "notes": ["A Bader charge is not an oxidation state: in a salt it's usually smaller, and in an alloy it also counts how the atoms share the space.", "Our own script averages the atoms' charges, and gives any maximum of the density on a bond between two like atoms of a non-metal or metalloid to those atoms.", "Electrons between the atoms, as in an electride, count as an atom's unless the density has a maximum there."], "values": {"mean_charges_e": {"Ba": 1.22, "Al": 1.4, "Ge": -1.92}, "mean_basin_volumes_Å3": {"Ba": 31.4, "Al": 10.9, "Ge": 43.5}}, "structure": {"cell": {"a": 7.139, "b": 13.903, "c": 6.483}, "sites": [["Ba", "8j", 0.1893, 0.3588, 0], ["Al", "4a", 0, 0, 0.25], ["Ge", "8j", 0.1973, 0.1045, 0]], "relaxed_in": "r²SCAN", "starting_structure": "a calculated one from the Alexandria database"}, "ground_state": {"method": "r²SCAN", "program": "our DFT code", "energy_above_hull_meV_per_atom": 37, "magnetic_order": "none"}, "run_times": {"this_property": ["Our DFT code, r²SCAN single point with Bader charges (10 atoms, 300 k-points): 38 s on 4 vCPUs (AMD EPYC)."]}}